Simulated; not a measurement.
{"formula": "Bi2ZnMnO6", "space_group": "R3", "property": "relaxed structure and formation energy", "method": {"name": "r²SCAN+U (U = 1.7 eV on Mn)", "program": "dft", "known_error": "On oxides and halides with a U in our tests, it missed measured formation enthalpies by 0.03 eV per atom and volumes by 1% on average. Its competing phases and elements may have used one too. Put on one zero, their energies agreed within 0.13 meV per atom in nine of ten, but about one magnetic run in fifty ended in another state."}, "notes": ["A learned potential took the relaxation's first steps, and DFT finished it. No distortion of lower symmetry was looked for, except any that an order of spins or orbitals brings, so the crystal may be unstable against one.", "The values with spin–orbit coupling rest on a further run, with no atom moved and the spins started along c. All the others leave it out. In our tests on four compounds of Pb, formation energies lay 0.12 eV per atom below measured enthalpies on average without the coupling, and 0.03 below with it.", "The hull is built from a list of measured and predicted phases of these elements, in the same method. Most of those were relaxed by a learned potential and then loosely by DFT, which in a few left the potential's cell as it was.", "The energies of the metals with a U, and of O₂, F₂ and Cl₂, each have a shift that is fitted to measured formation enthalpies.", "A label such as Bi1 counts that element's sites, in the structure's order.", "The formation energy is relative to rhombohedral Bi, hcp Zn, Mn's fitted energy and O₂'s fitted energy.", "Our list of phases has no other structure of this formula, so none was compared.", "Its gap is called direct or indirect in the zone of the magnetic cell, which is twice as large as the crystal's primitive cell and folds its bands.", "In our tests on oxides, the gap in r²SCAN with a U missed measured ones by 0.5 eV on average, and was about as often too wide as too narrow.", "r²SCAN+U can choose the wrong magnetic order, or give one to a crystal that really has none."], "structure": {"cell": {"a": 5.54, "c": 13.658}, "sites": [["Bi", "3a", 0, 0, 0], ["Bi", "3a", 0, 0, 0.4968], ["Zn", "3a", 0, 0, 0.2281], ["Mn", "3a", 0, 0, 0.7156], ["O", "9b", 0.1033, 0.3334, 0.7862], ["O", "9b", 0.1132, 0.7466, 0.2917]], "relaxed_in": "r²SCAN+U (U = 1.7 eV on Mn)", "before_relaxation": {"source": "a calculated one from the Alexandria database", "space_group": "R3", "cell": {"a": 5.614, "c": 13.89}, "sites": [["Bi", "3a", 0, 0, 0], ["Bi", "3a", 0, 0, 0.4961], ["Zn", "3a", 0, 0, 0.2279], ["Mn", "3a", 0, 0, 0.7149], ["O", "9b", 0.0948, 0.3341, 0.7857], ["O", "9b", 0.1047, 0.7377, 0.2907]]}}, "values": {"formation_energy_eV_per_atom": -1.579, "energy_above_hull_meV_per_atom": 27, "band_gap_eV": 1.67, "gap_is_direct": false, "least_direct_gap_eV": 1.81, "density_g_per_cm3": 8.7, "volume_Å3_per_atom": 12.1, "magnetic_order": "antiferromagnetic", "kind_of_order_is_decided_in_this_method": true, "net_moment_μB_per_formula_unit": 0.0, "formation_energy_with_spin_orbit_eV_per_atom": -1.484, "band_gap_with_spin_orbit_eV": 1.61, "dimensions_of_bonding": 3, "is_polar": true, "nearest_neighbours_Å": {"Mn–O": 1.9, "Zn–O": 2.0, "Bi–O": 2.3}, "neighbours": {"Bi1": "6 O (3 at 2.31 and 3 at 2.45 Å)", "Bi2": "6 O (3 at 2.30 and 3 at 2.49 Å)", "Zn": "6 O (3 at 2.00 and 3 at 2.21 Å) [ZnO₆ octahedron, uneven bonds, angles 80 to 103°]", "Mn": "6 O (3 at 1.90 and 3 at 1.94 Å) [MnO₆ octahedron, angles 84 to 97°]", "O1": "1 Mn at 1.90 Å, 1 Zn at 2.21 Å and 2 Bi at 2.31 and 2.49 Å", "O2": "1 Mn at 1.94 Å, 1 Zn at 2.00 Å (Mn–O–Zn 153°) and 2 Bi at 2.30 and 2.45 Å"}, "shortest_distances_of_other_pairs_Å": {"Bi–Mn": 2.99, "Bi–Zn": 3.12, "Zn–Mn": 3.83, "Bi–Bi": 3.9}, "lowest_mixture_of_other_formulas": [{"formula": "Bi2O3", "space_group": "P2_1/c", "share_of_atoms": 0.4, "formation_energy_eV_per_atom": -1.373, "structure_is_from": "the Materials Project"}, {"formula": "Zn2MnO4", "space_group": "P4_322", "share_of_atoms": 0.35, "formation_energy_eV_per_atom": -1.81, "structure_is_by_analogy": true}, {"formula": "Bi3Mn3O11", "space_group": "Pn-3", "share_of_atoms": 0.17, "formation_energy_eV_per_atom": -1.637, "structure_is_by_analogy": true}, {"formula": "BiMn2O5", "space_group": "Pbam", "share_of_atoms": 0.08, "formation_energy_eV_per_atom": -1.814, "structure_is_from": "the Materials Project"}], "energy_above_that_mixture_meV_per_atom": 27}, "notes_on_the_results": {"notes": ["Through its 6 O, Bi1 shares a face with 1 Zn, edges with 3 Mn, and corners with 6 Bi (Bi–O–Bi 109 to 112°) and 3 Zn. Through its 6 O, Bi2 shares a face with 1 Mn, edges with 3 Zn, and corners with 6 Bi (Bi–O–Bi 109 to 112°) and 3 Mn. Through its 6 O, Zn shares a face with 1 Bi, edges with 3 Bi, and corners with 3 Bi and 6 Mn. Through its 6 O, Mn shares a face with 1 Bi, edges with 3 Bi, and corners with 3 Bi and 6 Zn.", "Occupations of the d shells' natural orbitals, out of 1 for each spin, with U = 1.7 eV on Mn: Mn, majority 0.99 × 3, 0.49 × 2 and minority 0.32 × 2, 0.13 × 2, 0.12."]}, "run_times": {"relaxation_and_ground_state": ["The learned potential PET-OMat, first guess at the structure, which DFT may not use (10 atoms): 9 s on 4 vCPUs (Intel Xeon).", "r²SCAN+U single point, 4 runs (spin-polarised): from 9 s (10 atoms, 4×4×4 k-mesh, light settings) to 32 s (10 atoms, 7×7×7 k-mesh) on 4 vCPUs (AMD EPYC), summing to 66 s.", "r²SCAN+U single point, 4 runs (spin-polarised): from 10 s (20 atoms, 32 k-points, light settings) to 39 s (20 atoms, 200 k-points) on 16 vCPUs (AMD EPYC), summing to 75 s.", "r²SCAN+U relaxation (10 atoms, 4×4×4 k-mesh, spin-polarised, 7 steps): 22 s on 4 vCPUs (AMD EPYC).", "r²SCAN+U single point (10 atoms, 4×4×4 k-mesh, light settings): 7 s on 4 vCPUs (AMD EPYC).", "r²SCAN+U single point with band energies, 3 runs (20 atoms, spin-polarised): from 15 s (24 k-points, bands at 12 k-points) to 85 s (200 k-points, bands at 133 k-points) on 16 vCPUs (AMD EPYC), summing to 2.5 min.", "r²SCAN+U+SOC single point with band energies (20 atoms, 24 k-points, bands at 12 k-points): 2.2 min on 16 vCPUs (Intel Xeon).", "Together these used 1.7 vCPU-hours."]}}